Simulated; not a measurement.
{"formula": "MgMn4GaC2", "space_group": "P-6m2", "property": "relaxed structure and formation energy", "method": {"name": "r²SCAN", "program": "dft", "known_error": "On magnetic metals in our tests, it missed measured formation enthalpies by 0.08 eV per atom and volumes by 2% on average. Its competing phases and elements may have used any of our builds. Put on one zero, their energies agreed within 0.13 meV per atom in nine of ten, but about one magnetic run in fifty ended in another state."}, "notes": ["A learned potential took the relaxation's first steps, and DFT finished it. No distortion of lower symmetry was looked for, except any that an order of spins or orbitals brings, so the crystal may be unstable against one.", "The hull is built from a list of measured and predicted phases of these elements, in the same method. Most of those were relaxed by a learned potential and then loosely by DFT, which in a few left the potential's cell as it was.", "In our tests the cohesive energies of 22 transition metals missed by 0.4 eV per atom on average, and a compound carries its elements' errors in proportion.", "The states at the Fermi level are averaged over about 0.1 eV.", "A label such as Mn1 counts that element's sites, in the structure's order.", "Our list of phases has no other structure of this formula, so none was compared.", "r²SCAN can give a metal moments that are too large, or that the real one lacks, and can choose the wrong order."], "structure": {"cell": {"a": 2.928, "c": 13.023}, "sites": [["Mg", "1a", 0, 0, 0], ["Mn", "2g", 0, 0, 0.3427], ["Mn", "2h", "1/3", "2/3", 0.1816], ["Ga", "1d", "1/3", "2/3", 0.5], ["C", "2i", "2/3", "1/3", 0.2596]], "relaxed_in": "r²SCAN", "before_relaxation": {"source": "a calculated one from the Open Quantum Materials Database", "space_group": "P-6m2", "cell": {"a": 2.909, "c": 12.717}, "sites": [["Mg", "1a", 0, 0, 0], ["Mn", "2g", 0, 0, 0.3411], ["Mn", "2h", "1/3", "2/3", 0.1801], ["Ga", "1d", "1/3", "2/3", 0.5], ["C", "2i", "2/3", "1/3", 0.2574]]}}, "values": {"formation_energy_eV_per_atom": -0.09, "energy_above_hull_meV_per_atom": 28, "cohesive_energy_eV_per_atom": 4.18, "band_gap_eV": 0.0, "states_at_fermi_level_per_eV_per_atom": 0.3, "unenhanced_sommerfeld_coefficient_mJ_per_K2_per_mol_of_atoms": 0.71, "density_g_per_cm3": 5.8, "volume_Å3_per_atom": 12.08, "magnetic_order": "antiferromagnetic", "kind_of_order_is_decided_in_this_method": true, "net_moment_μB_per_formula_unit": 0.0, "dimensions_of_bonding": 3, "is_polar": false, "nearest_neighbours_Å": {"Mn–C": 1.97, "Mn–Ga": 2.66, "Mg–Mn": 2.91}, "neighbours": {"Mg": "6 Mn at 2.91 Å and 6 Mg at 2.93 Å [anticuboctahedron]", "Mn1": "3 C at 2.01 Å, 3 Ga at 2.66 Å and 9 Mn (3 at 2.69 and 6 at 2.93 Å)", "Mn2": "3 C at 1.97 Å, 9 Mn (3 at 2.69 and 6 at 2.93 Å) and 3 Mg at 2.91 Å", "Ga": "6 Mn at 2.66 Å and 6 Ga at 2.93 Å [anticuboctahedron]", "C": "6 Mn (3 at 1.97 and 3 at 2.01 Å) [CMn₆ octahedron, angles 85 to 96°]"}, "lowest_mixture_of_other_formulas": [{"formula": "Mn2C", "space_group": "Pnnm", "share_of_atoms": 0.375, "formation_energy_eV_per_atom": -0.077, "structure_is_by_analogy": true}, {"formula": "Mn2GaC", "space_group": "P6_3/mmc", "share_of_atoms": 0.333, "formation_energy_eV_per_atom": -0.173, "structure_is_by_analogy": true}, {"formula": "Mg3Mn2Ga", "space_group": "Fd-3m", "share_of_atoms": 0.25, "formation_energy_eV_per_atom": -0.124, "structure_is_by_analogy": true}, {"formula": "C", "share_of_atoms": 0.042}], "energy_above_that_mixture_meV_per_atom": 28}, "notes_on_the_results": {"notes": ["Through its 3 C, each Mn shares edges with 3 Mn, and corners with 9 Mn (Mn–C–Mn 94 to 178°). That count leaves out Mg and Ga.", "The formation energy is relative to hcp Mg, antiferromagnetic δ-Mn (lower in r²SCAN than its usual form), α-Ga and graphite.", "Its electrons could fill whole bands, but these overlap the next by at least 0.88 eV."]}, "run_times": {"relaxation_and_ground_state": ["The learned potential PET-OMat, first guess at the structure, which DFT may not use (8 atoms): 10 s on 4 vCPUs (AMD EPYC).", "r²SCAN single point, 19 runs: from 7 s (8 atoms, 432 k-points, light settings) to 29 s (8 atoms, 1,156 k-points, spin-polarised) on 4 vCPUs (AMD EPYC), summing to 4.9 min.", "r²SCAN single point, 10 runs (spin-polarised): from 9 s (16 atoms, 216 k-points, light settings) to 15 s (16 atoms, 288 k-points, light settings) on 16 vCPUs (AMD EPYC), summing to 2.0 min.", "r²SCAN relaxation, 6 runs (spin-polarised): from 13 s (8 atoms, 507 k-points, 6 steps) to 33 s (16 atoms, 180 k-points, 7 steps) on 16 vCPUs (AMD EPYC), summing to 2.0 min.", "r²SCAN single point with band energies (8 atoms, 1,156 k-points, bands at 259 k-points, spin-polarised): 26 s on 16 vCPUs (AMD EPYC).", "Together these used 92 vCPU-minutes."]}}